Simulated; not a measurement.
{"formula": "V2Rh3In", "space_group": "P4/mmm", "property": "altermagnetism and spin splitting", "method": {"name": "r²SCAN", "program": "dft", "known_error": "Its classing of a given order agreed with a second analysis for all 137 antiferromagnets in our tests, so it is as sure as the calculated order and structure."}, "notes": ["The remaining notes are on the crystal's structure and ground state.", "r²SCAN can give a metal moments that are too large, or that the real one lacks, and can choose the wrong order."], "caution": "The crystal's structure or ground state is in some doubt; see the notes after the results.", "values": {"is_altermagnet": false, "largest_spin_moment_within_a_sphere_μB": 1.07}, "structure": {"cell": {"a": 2.858, "c": 10.728}, "sites": [["V", "2g", 0, 0, 0.1619], ["Rh", "1c", 0.5, 0.5, 0], ["Rh", "2h", 0.5, 0.5, 0.3121], ["In", "1b", 0, 0, 0.5]], "relaxed_in": "r²SCAN", "starting_structure": "a calculated one from the Alexandria database"}, "ground_state": {"method": "r²SCAN", "program": "dft", "energy_above_hull_meV_per_atom": 38, "magnetic_order": "antiferromagnetic", "kind_of_order_is_decided_in_this_method": false}, "notes_on_the_results": {"notes": ["In the calculated order, spins are parallel out to 2.86 Å, and opposed in all of the V–V pairs at 3.47 Å and in none at 4.04 Å. The real crystal's pattern can be another.", "It isn't an altermagnet, since an inversion takes one spin's atoms to the other's, which makes the two spins' bands the same at every k-point. None of the orders that were searched is one.", "The remaining notes are on the crystal's structure and ground state.", "The magnetic order is undecided, since the lowest states are too close to rank with confidence."]}}